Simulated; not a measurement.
{"formula": "Hf8C5", "space_group": "R-3m", "property": "orbital make-up of the electronic states", "method": {"name": "r²SCAN, with Löwdin's projections of the states", "program": "our DFT code", "known_error": "In our tests on 61 crystals, our DFT code and VASP agreed within 0.05 eV on a centre and 1 point on a share nine times in ten, but another choice of orbitals often changes a share by 10 to 60% of itself, and typically moves a centre by 0.1 eV, or by 0.3 for an early metal's d and 0.7 for a metal's p."}, "notes": ["Our DFT code projects the states on free atoms' orbitals, made orthogonal by Löwdin's method, and our own script averages over energy, so counts and shares are approximate.", "A shell's centre is the mean energy of the middle 80% of its filled states, over all its element's atoms, and its marks are the means around their 10% and 90% points. Its count includes its share of the bonds, so a formally empty shell has one too.", "Energies are from the Fermi level, and states are counted down to −17 eV. A shell may have gaps between its marks, so its centre is a mean and needn't be a level. Weight in a distant band can pull a mark far out, and the centre too.", "Densities of states are of both spins, and are converged to about 5%, except beside narrow peaks and in dips. Those at the Fermi level are averaged over about 0.1 eV, so beside a steep edge they take in its tail.", "The rest of the states lies in shells that aren't named, such as most elements' outer s, or in no orbital, as between the atoms. Most metals' empty p shells aren't projected on, so their neighbours' counts and shares take in part of that weight.", "These states are calculated without spin–orbit coupling, which would split Hf 5d."], "values": {"filled_shells": {"Hf 5d": {"electrons_per_atom": 2.9, "centre_eV": null, "lower_mark_eV": null, "upper_mark_eV": -0.4}, "C 2p": {"electrons_per_atom": 3.3, "centre_eV": -3.34, "lower_mark_eV": -5.2, "upper_mark_eV": -1.8}}, "states_at_the_fermi_level_per_eV_per_atom": 0.3, "mean_states_per_eV_per_atom_in_ranges_from_the_fermi_level": {"−1.5 to 0 eV": 0.53, "−0.3 to 0 eV": 0.43, "0 to 0.3 eV": 0.3, "0 to 1.5 eV": 0.36}, "shares_at_the_fermi_level_percent": {"Hf 5d": 88, "C 2p": 7, "the rest": 5}, "states_at_the_fermi_level_per_eV_per_atom_of_its_element": {"Hf 5d": 0.43, "C 2p": 0.058}}, "structure": {"cell": {"a": 6.553, "c": 15.976}, "sites": [["Hf", "6c", 0, 0, 0.2444], ["Hf", "18h", 0.1629, 0.8371, 0.0869], ["C", "3a", 0, 0, 0], ["C", "3b", 0, 0, 0.5], ["C", "9d", 0.5, 0, 0.5]], "relaxed_in": "r²SCAN", "starting_structure": "a calculated one, made by putting other elements into a structure from the Materials Project or the Crystallography Open Database and relaxing it with the learned potential PET-OMat"}, "ground_state": {"method": "r²SCAN", "program": "our DFT code", "energy_above_hull_meV_per_atom": 26, "magnetic_order": "none"}, "notes_on_the_results": {"notes": ["Part of Hf 5d lies far down, among the s bands, which pull its lower mark down to −8.2 eV, and can pull its centre too, which comes out at −2.70 eV, so neither is given as a value.", "Within 1.5 eV of the Fermi level the density of states, per eV and atom and averaged over about 0.1 eV, is highest (0.81) at −1.10 eV. It stays above half of that from −1.68 to −0.88 eV, which reaches beyond those 1.5 eV. Within 1.5 eV of the Fermi level it is lowest (0.26) at +0.05 eV."]}, "run_times": {"this_property": ["Our DFT code, r²SCAN single point with density of states (13 atoms, 7×7×7 k-mesh, 12×12×12 k-mesh for the density of states): 32 s on 16 vCPUs (AMD EPYC)."]}}